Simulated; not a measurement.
{"material": "P6₃/mmc Mo₂GaC(0001) on P6/mmm YSi₂(10-11)", "family": "joints between two conductors", "design": {"substrate": "YSi2 P6/mmm", "film": "Mo2GaC", "fit": 1}, "method": "One abrupt interface between two stoichiometric slabs in vacuum, at 0 K, with the film strained to the substrate. Indices are on the axes of each space group's standard setting. Each crystal was relaxed beforehand in r²SCAN+rVV10 in VASP. The learned potential PET-MAD ranked its faces and endings, and with D3 chose the arrangement, and but for magnetic metals and some other magnets set the film's thinning and inner displacements and each slab's far face, which DFT holds as they are. r²SCAN+rVV10 in our DFT code (PAW, 480 eV, dipole correction) relaxed up to 6 Å on each side of the interface, and the same atoms of each slab alone, for up to three pairs of endings. The values are those of the pair with the highest work of separation less the cost of its two cuts, which is the potential's less what the bare slabs gain in DFT.", "check_against_measurements": {"summary": "The works were compared with published values for 30 pairs. The 6 pairs of solid elements, whose values rest on estimated surface energies, were 0.27 J/m² off (root mean square), but the 24 of a metal on a carbide, nitride or boride, mostly measured as liquid drops and then raised by 28% (the median by which the solid metals' calculated surface energies exceed their liquids' measured surface tensions), were 1.3 J/m² too high on average, and their differences hardly beat predicting none (1.15 against 1.26 J/m²). The work functions of 41 faces, nearly all of elements, were 0.31 eV off, and 0.11 eV too low on average. Works between other compounds, and the distance, are unchecked. About a fifth of the library was added after this comparison: most of its magnets, ordered alloys and semimetals, every crystal of over 24 atoms, and those with Pr, Nd or a noble gas.", "properties": {"work of separation": {"bar": "missed, with an error in a change of 1.18 J/m², against a bar of 0.45 and 1.44 for predicting no change", "least_change_taken_as_resolved": "1.45 J/m²"}, "contact potential": {"bar": "missed, with an error in a change of 0.41 eV, against a bar of 0.30 and 0.82 for predicting no change", "least_change_taken_as_resolved": "0.45 eV"}}}, "warnings": ["Nothing tests how far the two crystals would react in time, or whether this interface could be grown. Other faces, endings or oxygen contents can give very different values."], "substrate": {"formula": "YSi2", "space_group": "P6/mmm", "lattice_lengths_A": [4.067, 4.067, 3.975], "face": "(10-11)", "cells_in_the_ending": 1, "outer_planes_before_relaxing": "Si, Y at 0.4 Å, Si at 0.9 Å, Si at 2.6 Å", "on_the_relaxed_bare_face": "each element's outermost atom lies at a depth of 0.0 Å for Si and 0.7 Å for Y", "bare_work_function_eV": 4.08}, "film": {"formula": "Mo2GaC", "space_group": "P6_3/mmc", "lattice_lengths_A": [3.046, 3.046, 13.104], "face": "(0001)", "cells_in_the_ending": 1, "outer_planes_before_relaxing": "Mo, C at 1.2 Å, Mo at 2.3 Å", "on_the_relaxed_bare_face": "each element's outermost atom lies at a depth of 0.0 Å for Mo, 1.1 Å for C and 4.4 Å for Ga", "note": "The lattice lengths are the unstrained crystal's, and the bare levels the strained film's.", "bare_work_function_eV": 4.73}, "fit": "8 cells of Mo₂GaC(0001) on 3 of YSi₂(10-11), with [5-1-40] along [1-10-1], in 64.8 Å² and 109 atoms; the film is strained by +0.7% and +0.1% in the plane and −0.5% along its normal", "values": {"work_of_separation_J_per_m2": 3.87, "shortest_distance_across_A": 2.5, "contact_potential_eV": 0.65}, "standard_errors": {}, "definitions": {"work_of_separation_J_per_m2": "The energy to part the interface into two relaxed slabs, with the film still strained.", "shortest_distance_across_A": "The shortest distance between an atom of the substrate and one of the film.", "contact_potential_eV": "The film's work function less the substrate's, on the bare faces that join."}, "search": ["the learned potential PET-MAD, with D3's dispersion, relaxed 32 placings of 2 pairs of endings, and has a work of separation of 4.37 J/m² for this one", "YSi₂ ends, before relaxing and in one cell of its face, in Si, Y at 0.4 Å, Si at 0.9 Å, Si at 2.6 Å", "Mo₂GaC ends, before relaxing and in one cell of its face, in Mo, C at 1.2 Å, Mo at 2.3 Å"], "other_endings": [], "bonding": "shortest distance across 2.50 Å (Mo–Si, the film's atom first); contacts within 1.17 times their covalent radii and 0.7 Å of both atoms' shortest: Mo–Si 24.7 per nm² at 2.50–3.08 Å, Mo–Y 7.7 per nm² at 3.04–3.26 Å", "structure": {"cell_A": [[6.1, 5.311, 0.0], [-6.1, 5.311, 0.0], [0.0, 0.0, 38.4]], "symbols": "Si Y Si Si Y Si Si Y Si Si Y Si Si Y Si Si Y Si Si Y Si Si Y Si Si Y Si Si Y Si Si Y Si Si Y Si Si Y Si Si Y Si Si Y Si Ga Mo C Mo Ga Mo C Mo Ga Mo C Mo Ga Mo C Mo Ga Mo C Mo Ga Mo C Mo Ga Mo C Mo Ga Mo C Mo Ga Mo C Mo Ga Mo C Mo Ga Mo C Mo Ga Mo C Mo Ga Mo C Mo Ga Mo C Mo Ga Mo C Mo Ga Mo C Mo", "substrate_atoms": 45, "positions_from_the_learned_potential_A": [[0.0, 8.85, 6.99], [2.03, 6.7, 7.7], [-4.06, 4.45, 7.81], [0.0, 5.81, 9.77], [0.0, 8.9, 10.18], [2.04, 6.63, 10.62], [2.03, 8.22, 12.35], [0.0, 5.95, 12.79], [0.0, 9.0, 13.23], [-5.99, 5.22, 14.99], [2.07, 8.24, 15.39], [-0.1, 6.22, 16.02], [-0.33, 7.4, 18.38], [-2.04, 4.93, 17.87], [1.98, 8.18, 18.47], [2.03, 3.54, 6.99], [-2.04, 6.7, 7.7], [4.07, 4.45, 7.81], [-4.07, 5.81, 9.77], [2.04, 3.59, 10.18], [-2.03, 6.63, 10.62], [-2.03, 8.22, 12.35], [-4.07, 5.95, 12.79], [2.03, 3.68, 13.23], [1.91, 5.22, 14.99], [-2.04, 8.33, 15.5], [-3.98, 6.21, 16.02], [2.35, 2.09, 18.38], [-5.89, 5.21, 17.85], [4.06, 3.72, 18.57], [-2.03, 3.54, 6.99], [-0.01, 1.39, 7.7], [0.0, 4.45, 7.81], [4.07, 5.81, 9.77], [-2.03, 3.59, 10.18], [0.0, 1.32, 10.62], [-0.0, 2.91, 12.35], [4.07, 5.95, 12.79], [-2.03, 3.68, 13.23], [-2.04, 5.28, 14.97], [-0.05, 2.93, 15.4], [4.06, 5.98, 15.72], [-2.04, 1.96, 17.64], [1.81, 5.21, 17.85], [0.04, 2.87, 18.48], [-2.04, 5.02, 31.41], [-3.56, 4.14, 29.33], [-2.04, 3.26, 28.17], [-2.04, 5.03, 27.0], [-3.57, 4.14, 24.91], [-2.04, 5.03, 22.8], [-2.04, 3.22, 21.55], [-3.6, 4.14, 20.54], [-0.51, 7.68, 31.41], [-2.04, 6.8, 29.33], [-0.51, 5.91, 28.17], [-0.51, 7.68, 27.0], [-2.04, 6.79, 24.91], [-0.5, 7.64, 22.84], [-0.53, 5.92, 21.62], [-2.04, 6.88, 20.39], [-5.09, 5.02, 31.41], [-0.51, 9.45, 29.33], [1.01, 8.57, 28.17], [-5.09, 5.03, 27.0], [-0.52, 9.45, 24.91], [-5.11, 5.07, 22.81], [1.02, 8.58, 21.7], [-0.54, 9.41, 20.56], [2.54, 2.37, 31.41], [1.01, 1.49, 29.33], [-3.56, 5.91, 28.17], [2.54, 2.37, 27.0], [1.01, 1.48, 24.91], [2.53, 2.33, 22.84], [-3.55, 5.92, 21.62], [1.01, 1.54, 20.49], [4.06, 5.02, 31.41], [2.54, 4.14, 29.33], [-2.04, 8.57, 28.17], [4.06, 5.03, 27.0], [2.53, 4.14, 24.91], [4.06, 5.06, 22.82], [-2.04, 8.54, 21.74], [2.56, 4.1, 20.56], [-0.51, 2.37, 31.41], [4.06, 6.8, 29.33], [-0.51, 0.6, 28.17], [-0.51, 2.37, 27.0], [4.06, 6.79, 24.91], [-0.55, 2.35, 22.8], [-0.58, 0.63, 21.56], [4.06, 6.84, 20.24], [1.01, 5.02, 31.41], [-0.51, 4.14, 29.33], [1.01, 3.26, 28.17], [1.01, 5.03, 27.0], [-0.52, 4.14, 24.91], [1.03, 5.08, 22.81], [1.0, 3.27, 21.71], [-0.48, 4.15, 20.54], [2.54, 7.68, 31.41], [1.01, 6.8, 29.33], [2.54, 5.91, 28.17], [2.54, 7.68, 27.0], [1.01, 6.79, 24.91], [2.57, 7.66, 22.8], [2.6, 5.94, 21.56], [1.02, 6.85, 20.49]], "relaxed_positions_A": [[0.0, 8.85, 6.99], [2.03, 6.7, 7.7], [-4.06, 4.45, 7.81], [0.0, 5.81, 9.77], [0.0, 8.9, 10.18], [2.04, 6.63, 10.62], [2.03, 8.22, 12.35], [0.0, 5.95, 12.79], [0.0, 9.0, 13.23], [-5.99, 5.18, 15.01], [2.07, 8.2, 15.39], [-0.08, 6.17, 16.0], [-0.28, 7.34, 18.34], [-2.04, 4.91, 17.89], [2.01, 8.14, 18.49], [2.03, 3.54, 6.99], [-2.04, 6.7, 7.7], [4.07, 4.45, 7.81], [-4.07, 5.81, 9.77], [2.04, 3.59, 10.18], [-2.03, 6.63, 10.62], [-2.03, 8.22, 12.35], [-4.07, 5.95, 12.79], [2.03, 3.68, 13.23], [1.92, 5.18, 15.02], [-2.04, 8.27, 15.43], [-3.99, 6.17, 16.0], [2.3, 2.03, 18.34], [-5.93, 5.13, 17.85], [4.06, 3.6, 18.62], [-2.03, 3.54, 6.99], [-0.01, 1.39, 7.7], [0.0, 4.45, 7.81], [4.07, 5.81, 9.77], [-2.03, 3.59, 10.18], [0.0, 1.32, 10.62], [0.0, 2.91, 12.35], [4.07, 5.95, 12.79], [-2.03, 3.68, 13.23], [-2.04, 5.23, 14.99], [-0.04, 2.89, 15.39], [4.06, 5.92, 15.73], [-2.04, 1.93, 17.63], [1.86, 5.13, 17.85], [0.01, 2.83, 18.49], [-2.04, 5.02, 31.45], [-3.56, 4.14, 29.37], [-2.04, 3.25, 28.21], [-2.04, 5.02, 27.04], [-3.56, 4.14, 24.95], [-2.04, 5.06, 22.81], [-2.04, 3.21, 21.64], [-3.59, 4.11, 20.58], [-0.51, 7.67, 31.45], [-2.03, 6.8, 29.37], [-0.51, 5.91, 28.21], [-0.51, 7.68, 27.04], [-2.04, 6.79, 24.95], [-0.51, 7.64, 22.9], [-0.53, 5.93, 21.64], [-2.04, 6.85, 20.41], [-5.09, 5.02, 31.45], [-0.51, 9.45, 29.37], [1.01, 8.56, 28.21], [-5.09, 5.02, 27.04], [-0.51, 9.45, 24.95], [-5.1, 5.09, 22.83], [1.0, 8.55, 21.73], [-0.55, 9.4, 20.61], [2.54, 2.36, 31.45], [1.02, 1.49, 29.37], [-3.56, 5.91, 28.21], [2.54, 2.37, 27.04], [1.01, 1.48, 24.95], [2.53, 2.33, 22.9], [-3.55, 5.93, 21.64], [1.01, 1.52, 20.5], [4.06, 5.02, 31.45], [2.54, 4.14, 29.37], [-2.04, 8.56, 28.21], [4.06, 5.02, 27.04], [2.54, 4.14, 24.95], [4.06, 5.08, 22.84], [-2.04, 8.53, 21.78], [2.58, 4.09, 20.61], [-0.51, 2.36, 31.45], [4.07, 6.8, 29.37], [-0.51, 0.6, 28.21], [-0.51, 2.37, 27.04], [4.06, 6.79, 24.95], [-0.53, 2.35, 22.84], [-0.57, 0.63, 21.61], [4.06, 6.83, 20.33], [1.01, 5.02, 31.45], [-0.51, 4.14, 29.37], [1.01, 3.25, 28.21], [1.01, 5.02, 27.04], [-0.51, 4.14, 24.95], [1.02, 5.09, 22.83], [1.02, 3.24, 21.73], [-0.49, 4.11, 20.58], [2.54, 7.67, 31.45], [1.02, 6.8, 29.37], [2.54, 5.91, 28.21], [2.54, 7.68, 27.04], [1.01, 6.79, 24.95], [2.55, 7.66, 22.84], [2.59, 5.94, 21.61], [1.02, 6.83, 20.5]], "largest_force_eV_per_A": 0.061}, "run_times": ["structure search with the learned potential PET-MAD and D3 (109 atoms): 172 s on 16 vCPUs (AMD EPYC).", "r²SCAN+rVV10 relaxation of a slab in our DFT code, 3 runs (45 to 109 atoms): 53 to 151 s each on 16 vCPUs (AMD EPYC, Intel Xeon).", "r²SCAN+rVV10 single point of a slab in our DFT code, 3 runs (45 to 109 atoms): 17 to 194 s each on 16 vCPUs (AMD EPYC)."]}